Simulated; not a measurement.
{"formula": "BaSr2Ca2", "space_group": "P4/mbm", "property": "Bader charges", "method": {"name": "r²SCAN, with Bader's analysis of the density", "program": "our DFT code", "known_error": "In our tests on over 100 crystals, our DFT code's and VASP's mean charges of an element differed by 0.01 e in the median, and by about 0.3 e at most, in perchlorates, where our DFT code's match a calculation with all the electrons."}, "notes": ["Sites are numbered by element in the order of the structure's list, and are given only where an element's atoms differ by 0.05 e or more.", "A range is over the atoms of one site, which the magnetic order or its distortion makes unlike.", "A Bader charge is not an oxidation state: in a salt it's usually smaller, and in an alloy it also counts how the atoms share the space.", "Our own script averages the atoms' charges, and gives any maximum of the density on a bond between two like atoms of a non-metal or metalloid to those atoms.", "Electrons between the atoms, as in an electride, count as an atom's unless the density has a maximum there."], "caution": "The crystal's structure or ground state is in some doubt; see the notes after the results.", "structure": {"cell": {"a": 11.14, "c": 4.386}, "sites": [["Ba", "2a", 0, 0, 0], ["Sr", "4h", 0.1692, 0.6692, 0.5], ["Ca", "4g", 0.3752, 0.8752, 0]], "relaxed_in": "r²SCAN", "starting_structure": "a calculated one from the Alexandria database"}, "values": {"mean_charges_e": {"Ba": 0.72, "Sr": 0.59, "Ca": -0.95}, "charges_of_unlike_sites_e": {"Ba": {"from": 0.68, "to": 0.75}}, "mean_basin_volumes_Å3": {"Ba": 50.0, "Sr": 41.8, "Ca": 69.3}}, "ground_state": {"method": "r²SCAN", "program": "our DFT code", "energy_above_hull_meV_per_atom": 57, "magnetic_order": "ferromagnetic"}, "notes_on_the_results": {"notes": ["The remaining notes are on the crystal's structure and ground state.", "DFT often gives a metal weak moments that the real one lacks, so this one's may not be real.", "In its magnetic order, a distortion shifts atoms by up to 0.09 Å, which is averaged out in the structure that is given."]}, "run_times": {"this_property": ["Our DFT code, r²SCAN single point with Bader charges (10 atoms, 192 k-points, spin-polarised): 9.1 min on 16 vCPUs (AMD EPYC)."]}}